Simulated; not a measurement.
{"formula": "BaThBr6", "space_group": "Pmma", "property": "point defect", "of": {"defect": "Ba on Th's site"}, "method": {"name": "HSE06 supercell at one k-point, with the atoms held where r²SCAN+rVV10 left them after a search in PBEsol, and corrected for its size", "program": "VASP 6.6.1, with our DFT code for the band gap and the permittivities, and pydefect 0.10.1 for the correction", "known_error": "This sort of defect wasn't checked systematically, but donors' levels deeper than 0.1 eV were 0.3 eV from measured ones on average, and anion vacancies' 0.5 eV; it binds localised holes less deeply than our study in r²SCAN, by up to 2 eV in the widest gaps."}, "notes": ["Charges from 0 to −2 were calculated, in a supercell of 48 atoms whose images lie 10.5 Å apart. There, at one mean-value k-point, away from Γ, VASP relaxed eight defect structures with PBEsol, and then, with r²SCAN+rVV10, the best at each charge that the defect held. A relaxation stops, often at its first step in the second functional, once it is predicted to gain under 4 meV more in the first or 8 meV in the second, and that gain is counted. One that runs out of steps may have up to 50 meV left. The size correction (after Kumagai and Oba) uses a static permittivity of 7.4 to 14.3 by axis.", "Only the nearest neighbours are listed, so longer bonds may be left out.", "The remaining notes are on the crystal's structure and ground state.", "The gap of a halide in r²SCAN+rVV10 is typically 25 to 35% too narrow, by our tests.", "With spin–orbit coupling a gap in r²SCAN+rVV10 is usually too narrow, so it needn't be nearer the real one than the gap without."], "caution": "Some of these results are doubtful; see the notes after them.", "values": {"host_band_gap_eV": 4.0, "stable_charges": null, "transition_levels": [{"charges": "0/-1", "above_valence_band_eV": null, "below_conduction_band_eV": null}, {"charges": "-1/-2", "above_valence_band_eV": null, "below_conduction_band_eV": null}]}, "structure": {"cell": {"a": 9.434, "b": 4.545, "c": 11.584}, "sites": [["Ba", "2e", 0.25, 0, 0.2472], ["Th", "2f", 0.25, 0.5, 0.7682], ["Br", "2e", 0.25, 0, 0.5899], ["Br", "2f", 0.25, 0.5, 0.0405], ["Br", "4i", 0.0717, 0, 0.8622], ["Br", "4j", 0.0366, 0.5, 0.3497]], "relaxed_in": "r²SCAN+rVV10", "starting_structure": "a calculated one from the Materials Project"}, "ground_state": {"method": "r²SCAN+rVV10", "program": "our DFT code", "energy_above_hull_meV_per_atom": 45, "magnetic_order": "none"}, "notes_on_the_results": {"notes": ["VASP then ran HSE06 on two of the defect's structures and on the perfect cell, with the atoms held. Those are the states that were stable in r²SCAN or might become so, and the hybrid hasn't tested any other charge. The valence-band top is the perfect cell's highest level, moved by r²SCAN's step from its k-point to the true top, and the gap of 4.0 eV is HSE06's by our DFT code. These values leave out spin–orbit coupling, which narrows the ground state's gap by 0.17 eV.", "As the Fermi level rises through the gap, the defect's charge seems to go from 0 to −1, then −2. (0/−1) isn't settled: at a charge of 0, a further hole may well be held like the one before it, but this method can't show by how much. (−1/−2) isn't settled: at a charge of −1, the study in r²SCAN, with self-interaction taken out, traps its hole, and the hybrid binds it less than that study does, and by under 0.6 eV if at all, on a structure from that study. It isn't known whether the defect can turn positive.", "Counting from the valence-band top, the study from r²SCAN+rVV10's energies, in the same gap, has (0/−1) not settled; (−1/−2) at 1.12 eV. That study's energy at a charge of −1 isn't plain r²SCAN's, whose self-interaction tends to spread a carrier. The trapped hole's energy is taken from its orbital, as calculated in the same structure without that carrier.", "At a charge of −2, it has 9 Br at 3.21 to 3.42 Å, where Th had 9 Br at 3.03 to 3.15 Å.", "With self-interaction taken out, the study in r²SCAN traps a hole 1.12 eV from the valence-band top, at a charge of −1. Methods can differ by half an eV or more on such a carrier, even on one structure.", "Much of the conduction-band bottom lies on Th, whose 5f levels r²SCAN+rVV10 misplaces, so the defect's levels are less sure than usual.", "These further numbers aren't settled. A state at a charge of −1 isn't counted, since a carrier is bound less than in r²SCAN with its self-interaction taken out. If it is counted, then by HSE06's own states, at −1 and −2, (−1/−2) lies 0.60 eV above the valence-band top.", "HSE06 often makes so wide a gap too narrow, by a few tenths of an eV or, in the widest, by over 2 eV, so levels may lie further from one edge or both than is given, and one just inside the true gap may be missed."]}, "run_times": {"this_property": ["Our DFT code, r²SCAN single point, 2 runs (16 atoms): 12 s (20 k-points) and 25 s (84 k-points) on 4 vCPUs (AMD EPYC).", "Our DFT code, r²SCAN single point with band energies, 2 runs (16 atoms, 20 k-points): 8 s (bands at 26 k-points) and 18 s (bands at 55 k-points) on 16 vCPUs (AMD EPYC).", "Our DFT code, HSE06 single point with band energies (16 atoms, 20 k-points, bands at 2 k-points): 3.4 min on 16 vCPUs (Intel Xeon).", "Our DFT code, r²SCAN single point with band energies (16 atoms, 63 k-points, bands at 4 k-points): 12 s on 4 vCPUs (Intel Xeon).", "Our DFT code, r²SCAN DFPT Γ-point phonons, permittivity and Born charges with their ground state (16 atoms, 20 k-points, further k-points of its own for the field's response): 46 s on 16 vCPUs (Intel Xeon).", "pydefect, finite-size charge corrections, 16 runs: 2 to 5 s each on 4 vCPUs, summing to 43 s.", "Its runs, timed or not, include those on the perfect crystal, and the semilocal search for the defect's structures."]}}